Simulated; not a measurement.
{"formula": "KTbCr2O8", "space_group": "P2_12_12_1", "property": "band gap under pressure", "method": {"name": "r²SCAN, from cells of slightly less and more volume with the shape and atoms relaxed, at 0 K", "program": "our DFT code", "known_error": "In our tests of r²SCAN on nine mostly stiff crystals without moments, the gap's dE/d ln V was on average 1.0 eV from the measured one and its dE/dP 7 meV per GPa, though a soft crystal's error per GPa can be many times that; none of those tests used our PAW files with 4f in the core."}, "notes": ["With 4f held in the core, the band edges are those of the other electrons, and the real crystal may have a 4f level between them.", "The remaining notes are on the crystal's structure and ground state.", "Tb is calculated as trivalent, with its 4f electrons held in the core, so their moment and levels are left out. Its PAW file is pslibrary's, regenerated with an added f projector that was set by agreement with VASP.", "Tb's filled 4f level can really lie above the anions' bands, and narrow the gap greatly.", "The gap in r²SCAN is usually too narrow, unless a real 4f level lies inside it."], "caution": "Some of these results are doubtful; see the notes after them.", "structure": {"cell": {"a": 5.663, "b": 9.164, "c": 13.611}, "sites": [["K", "4a", 0.211, 0.1014, 0.0963], ["Tb", "4a", 0.2208, 0.4559, 0.6422], ["Cr", "4a", 0.2272, 0.3183, 0.3823], ["Cr", "4a", 0.2315, 0.1519, 0.8412], ["O", "4a", 0, 0.1607, 0.9148], ["O", "4a", 0.025, 0.1938, 0.3975], ["O", "4a", 0.0106, 0.7552, 0.8896], ["O", "4a", 0.0313, 0.8825, 0.4073], ["O", "4a", 0.1645, 0.0134, 0.7713], ["O", "4a", 0.1896, 0.3915, 0.2734], ["O", "4a", 0.1972, 0.4446, 0.467], ["O", "4a", 0.2372, 0.6942, 0.2818]], "relaxed_in": "r²SCAN", "starting_structure": "a calculated one from the Materials Project"}, "values": {"gap_slope_with_pressure_meV_per_GPa": 16.9, "gap_slope_with_log_volume_eV": -0.6, "least_direct_gap_slope_with_log_volume_eV": -0.62, "hydrostatic_bulk_modulus_GPa": 35.5}, "ground_state": {"method": "r²SCAN", "program": "our DFT code", "energy_above_hull_meV_per_atom": 0, "band_gap_eV": 3.01, "magnetic_order_without_4f_moments": "none"}, "notes_on_the_results": {"notes": ["With 2% less and more volume (steps of 0.02 in ln V), and the shape and atoms relaxed, the pressure changes by +0.73 and −0.69 GPa, which is a bulk modulus of 35.5 GPa. Each 1% of volume changes a by 0.41%, b by 0.39% and c by 0.20%.", "The r²SCAN gap changes by +13 meV when squeezed and by −11 meV when stretched, so dE/d ln V is −0.60 eV and dE/dP is 16.9 meV per GPa.", "The gap stays direct, so the least direct gap has nearly the same slope.", "A slope of under 1 eV in the volume is within the method's error, so even its sign is unsure."]}, "run_times": {"this_property": ["Our DFT code, r²SCAN relaxation in a fixed cell, 8 runs (48 atoms, 60 k-points): from 63 s (2 steps) to 2.2 min (3 steps) on 16 vCPUs (Intel Xeon), summing to 14 min.", "Our DFT code, r²SCAN single point with band energies, 3 runs (48 atoms, 16 k-points, bands at 30 k-points): 28 to 38 s each on 16 vCPUs, summing to 1.7 min.", "Together these used 4.2 vCPU-hours."]}}